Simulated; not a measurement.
{"formula": "Cu3O2Cl2", "space_group": "P-1", "property": "band gap", "method": {"name": "HSE06, without phonons or spin–orbit coupling", "program": "dft", "known_error": "In our tests on nine magnetic oxides of copper, HSE06's gap was always wider than the measured one, by 1.4 eV on average."}, "notes": ["Whether the gap is direct is judged in the zone of the magnetic cell, which is twice as large as the crystal's primitive cell and folds its bands.", "Excitations within a partly filled d shell can absorb light far below this gap.", "The remaining notes are on the crystal's structure and ground state.", "r²SCAN+rVV10 can choose the wrong magnetic order, or give one to a crystal that really has none."], "structure": {"cell": {"a": 3.781, "b": 5.675, "c": 5.861, "alpha": 109.96, "beta": 104.73, "gamma": 107.85}, "sites": [["Cu", "1a", 0, 0, 0], ["Cu", "2i", 0.2117, 0.5496, 0.8401], ["O", "2i", 0.228, 0.3839, 0.0801], ["Cl", "2i", 0.2338, 0.8559, 0.6554]], "relaxed_in": "r²SCAN+rVV10", "starting_structure": "a calculated one from the Alexandria database"}, "values": {"band_gap_eV": 2.65, "gap_type": "indirect", "least_direct_gap_eV": 2.88, "sizes_of_the_largest_moments_within_atomic_spheres_μB": {"Cu": 0.7}}, "ground_state": {"method": "r²SCAN+rVV10", "program": "dft", "energy_above_hull_meV_per_atom": 60, "band_gap_eV": 0.57, "magnetic_order": "antiferromagnetic"}, "run_times": {"this_property": ["HSE06 single point with band energies (14 atoms, 36 k-points, bands at 10 k-points, spin-polarised): 49 s on 16 vCPUs (Intel Xeon)."]}}